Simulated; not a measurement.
{"formula": "La3Pd3Ga", "space_group": "C2/m", "property": "orbital make-up of the electronic states", "method": {"name": "r²SCAN, with Löwdin's projections of the states", "program": "our DFT code", "known_error": "In our tests on 61 crystals, our DFT code and VASP agreed within 0.05 eV on a centre and 1 point on a share nine times in ten, but another choice of orbitals often changes a share by 10 to 60% of itself, and typically moves a centre by 0.1 eV, or by 0.3 for an early metal's d and 0.7 for a metal's p."}, "notes": ["Our DFT code projects the states on free atoms' orbitals, made orthogonal by Löwdin's method, and our own script averages over energy, so counts and shares are approximate.", "A shell's centre is the mean energy of the middle 80% of its filled states, over all its element's atoms, and its marks are the means around their 10% and 90% points. Its count includes its share of the bonds, so a formally empty shell has one too.", "Energies are from the Fermi level, and states are counted down to −12 eV, or −17 for La 5d, Ga 4s and Ga 4p. A shell may have gaps between its marks, so its centre is a mean and needn't be a level. Weight in a distant band can pull a mark far out, and the centre too.", "Densities of states are of both spins, and are converged to about 5%, except beside narrow peaks and in dips. Those at the Fermi level are averaged over about 0.1 eV, so beside a steep edge they take in its tail.", "The rest of the states lies in shells that aren't named, such as most elements' outer s, or in no orbital, as between the atoms. Most metals' empty p shells aren't projected on, so their neighbours' counts and shares take in part of that weight.", "The d shell of La is wide enough to take in part of the neighbours' states, so its weight in the filled states and at the Fermi level can be too high.", "The f shell of La is empty in the free atom, so its count is mixed in from other states, and its weight in the filled states and at the Fermi level depends much on the projection."], "structure": {"cell": {"a": 11.56, "b": 4.18, "c": 15.062, "beta": 110.26}, "sites": [["La", "4i", 0.0282, 0, 0.3851], ["La", "4i", 0.1004, 0, 0.924], ["La", "4i", 0.2358, 0, 0.2298], ["Pd", "4i", 0.3654, 0, 0.4569], ["Pd", "4i", 0.3759, 0, 0.925], ["Pd", "4i", 0.4665, 0, 0.7641], ["Ga", "4i", 0.2582, 0, 0.5973]], "relaxed_in": "r²SCAN", "starting_structure": "a calculated one from the Alexandria database"}, "values": {"filled_shells": {"La 5d": {"electrons_per_atom": 2.1, "centre_eV": -2.12, "lower_mark_eV": -4.4, "upper_mark_eV": -0.2}, "La 4f": {"electrons_per_atom": 0.2, "centre_eV": -2.04, "lower_mark_eV": -3.9, "upper_mark_eV": -0.2}, "Pd 4d": {"electrons_per_atom": 9.2, "centre_eV": -3.41, "lower_mark_eV": -4.1, "upper_mark_eV": -2.5}, "Ga 4s": {"electrons_per_atom": 1.2, "centre_eV": -6.4, "lower_mark_eV": -7.7, "upper_mark_eV": -1.7}, "Ga 4p": {"electrons_per_atom": 2.0, "centre_eV": -2.45, "lower_mark_eV": -4.4, "upper_mark_eV": -0.3}}, "states_at_the_fermi_level_per_eV_per_atom": 0.78, "mean_states_per_eV_per_atom_in_ranges_from_the_fermi_level": {"−1.5 to 0 eV": 0.51, "−0.3 to 0 eV": 0.69, "0 to 0.3 eV": 0.86, "0 to 1.5 eV": 1.08}, "shares_at_the_fermi_level_percent": {"La 5d": 58, "Ga 4p": 12, "Pd 4d": 8, "La 4f": 6, "Ga 4s": 1, "the rest": 15}, "states_at_the_fermi_level_per_eV_per_atom_of_its_element": {"La 5d": 1.06, "La 4f": 0.11, "Pd 4d": 0.15, "Ga 4s": 0.054, "Ga 4p": 0.63}}, "ground_state": {"method": "r²SCAN", "program": "our DFT code", "energy_above_hull_meV_per_atom": 46, "magnetic_order": "none"}, "notes_on_the_results": {"notes": ["Within 1.5 eV of the Fermi level the density of states, per eV and atom and averaged over about 0.1 eV, is highest (1.40) at +1.10 eV. Within 1.5 eV of the Fermi level it is lowest (0.33) at −1.35 eV."]}, "run_times": {"this_property": ["Our DFT code, r²SCAN single point with density of states (14 atoms, 9×9×9 k-mesh, 17×17×17 k-mesh for the density of states): 5.2 min on 16 vCPUs (AMD EPYC)."]}}